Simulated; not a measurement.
{"formula": "BaPtAuAs2", "space_group": "P4/nmm", "property": "optical response and colour of a metal", "method": {"name": "r²SCAN", "program": "dft", "known_error": "In our tests on 21 metals, its reflectance near 633 nm missed the measured one by 4 percentage points in the median, but by 19 to 28 in copper, TiN and AuAl₂, and in an earlier test by 38 in VN."}, "notes": ["The spectrum is that of independent particles, without local fields or spin–orbit coupling. The free electrons' damping isn't calculated, but taken as 0.1 eV. The transitions between bands are smeared by 0.1 eV, and their lifetimes, which would smooth peaks and dips, are left out.", "A reflectance is a flat surface's at normal incidence, and the colour is that of its mirror reflection in daylight. They and ε are means over polarisations. The film is free-standing and has that mean ε, and the sunlight is AM1.5G. The sphere is far smaller than the wavelength, and a value for a range is a mean over photon energy. The dip is the lowest clear local minimum from 390 to 750 nm, and its place is only rough.", "r²SCAN puts the filled d bands of Au too high, so any transitions from them begin too low, in a true metal by some tenths of an eV.", "The lowest plasmon is taken as the first energy at which ε₁ rises through zero with an ε₂ under 2, or under 5 if that zero is sharp. The strongest peak of energy loss can lie far higher. Over 8 eV ε₁ often grazes zero, so the plasmon can be many eV wide, and another zero could have counted. Its energy hasn't been tested against measurement."], "structure": {"origin_choice": 2, "cell": {"a": 4.621, "c": 10.273}, "sites": [["Ba", "2c", 0.25, 0.25, 0.2539], ["Pt", "2c", 0.25, 0.25, 0.6084], ["Au", "2a", 0.75, 0.25, 0], ["As", "2b", 0.75, 0.25, 0.5], ["As", "2c", 0.25, 0.25, 0.8556]], "relaxed_in": "r²SCAN", "starting_structure": "a calculated one from the Open Quantum Materials Database"}, "values": {"unscreened_plasma_energy_of_free_electrons_eV": 3.88, "least_unscreened_plasma_energy_over_polarisations_eV": 2.69, "polarisation_of_plasmon_and_onset": "across c", "lowest_plasmon_eV": 12.46, "interband_onset_eV": null, "reflectance_percent": {"450 nm": 43, "550 nm": 43, "633 nm": 41, "650 nm": 43}, "permittivity_at_633_nm": {"ε1": 1.4, "ε2": 10}, "dip_in_reflectance": {"wavelength_nm": 610, "reflectance_percent": 40}, "interband_ε2": {"0.5 eV": 37, "0.75 eV": 28, "1 eV": 32, "1.25 eV": 24, "1.5 eV": 19, "2 eV": 10, "3 eV": 9.2, "5 eV": 8.3}, "colour_CIELAB": {"L*": 71, "a*": -3, "b*": -1, "C*": 3}, "sunlight_absorbed_by_an_opaque_piece_percent": 47, "daylight_through_a_10_nm_film_percent": 35, "width_of_hyperbolic_range_eV": 0.0, "absorption_of_a_small_sphere_in_water_um2_per_um3": {"400 to 700 nm": 20, "700 to 1350 nm": 7.6}, "mean_interband_ε2_from_800_to_2500_nm": 27}, "ground_state": {"method": "r²SCAN", "program": "dft", "energy_above_hull_meV_per_atom": 77, "magnetic_order": "none"}, "notes_on_the_results": {"notes": ["The free electrons' plasma energy is 3.88 eV (4.4 across c and 2.7 along c). The plasmon is given for light polarised across c, where the crystal conducts best. That polarisation's ε₁ first rises through zero at 1.73 eV, but with an ε₂ of 11 that is too damped to count as a plasmon. The lowest zero that is sharp, or has little loss, is the plasmon at 12.46 eV.", "Up to 8 eV, the mean ε₂ of the transitions between bands has a local peak of 13 at 2.4 eV. For light polarised across c, the ε₂ of the transitions between bands is already over 1 at 0.3 eV, the lowest energy that is looked at, so no onset is given. A clear window, in which it stays under 1 just above the plasmon, is looked for only where the plasmon lies under 5 eV.", "At 633 nm, by axis, ε is 3.0 + 11i across c and −1.9 + 8.6i along c. Depending on the polarisation, it reflects 40% across c and 45% along c, a contrast of 6 points by the unrounded values.", "Between 0.5 and 5 eV, a small sphere of it in water absorbs with its most prominent peak at 1.92 eV, where its cross-section for each volume is 17 μm² per μm³ and ε is −2.8 + 8.7i for the polarisation that absorbs most. By 5 eV that cross-section has risen further, to 43. The sphere's plasmon needs ε₁ near −3.5 and a small ε₂.", "From 5.95 eV to 7.54 eV, ε₁ is negative for one polarisation and positive for another, and that is the widest of several such stretches. But to count as hyperbolic it has to be larger in size than ε₂ in both, and no such range is 0.05 eV wide. Within that stretch it comes nearest at 6.73 eV, where ε is −0.97 + 6.0i across c and 0.89 + 5.6i along c."]}, "run_times": {"this_property": ["r²SCAN single point with independent-particle optics (10 atoms, 294 k-points, 147-point k-mesh for the optics, 161 bands, k·p interpolation between the k-points): 98 s on 4 vCPUs (AMD EPYC)."]}}